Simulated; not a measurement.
{"formula": "TaNb2B2", "space_group": "P4/mbm", "property": "electric field gradients and quadrupole couplings", "method": {"name": "r²SCAN", "program": "dft", "known_error": "In our tests on 74 crystals, 83 quadrupole couplings of various elements lay typically 10% from the measured ones, and within 25% four times in five, though small ones can be far off."}, "notes": ["The gradients are for atoms at rest. Vzz is the tensor's principal value of largest size. A coupling is the size of eQVzz/h, for the isotope's tabulated quadrupole moment Q (Stone, IAEA, INDC(NDS)-0833, 2021).", "Spin–orbit coupling is left out, which can move the gradients at and beside Ta. In our tests it moved some heavy elements' by next to nothing, and Bi's in Bi₂Se₃ by over half."], "caution": "Some of these results are doubtful; see the notes after them.", "values": {"sites": {"Ta": {"Vzz_1e21_V_per_m2": 5.54, "asymmetry": 0.0, "isotope": "181Ta", "quadrupole_coupling_size_MHz": 425, "highest_NQR_line_MHz": 91.0}, "Nb": {"Vzz_1e21_V_per_m2": 1.43, "asymmetry": 0.73, "isotope": "93Nb", "quadrupole_coupling_size_MHz": 11.1, "highest_NQR_line_MHz": 1.76}, "B": {"Vzz_1e21_V_per_m2": -0.13, "asymmetry": 0.06, "Vzz_axis": "at right angles to c", "isotope": "11B", "quadrupole_coupling_size_MHz": 0.126, "highest_NQR_line_MHz": 0.063}}}, "structure": {"cell": {"a": 6.193, "c": 3.304}, "sites": [["Ta", "2a", 0, 0, 0], ["Nb", "4h", 0.1776, 0.6776, 0.5], ["B", "4g", 0.3932, 0.8932, 0]], "relaxed_in": "r²SCAN", "starting_structure": "a calculated one from the Open Quantum Materials Database"}, "ground_state": {"method": "r²SCAN", "program": "dft", "energy_above_hull_meV_per_atom": 0, "magnetic_order": "none"}, "notes_on_the_results": {"notes": ["Among the atoms of B, Vzz lies along 2 different directions.", "By Löwdin's projections, B's p orbital along the axis of Vzz holds 0.92 electrons, and the two across it 0.87 each on average. These counts move charge from anions to cations, so they compare only between sites with like neighbours, and to about 0.03 electron. In our tests an imbalance of under 0.2 electron followed the gradient poorly.", "At Ta and Nb, a coarser mesh of k-points may change the gradient by up to a quarter, or by 0.04 × 10²¹ V/m² where it is small."]}, "run_times": {"this_property": ["r²SCAN single point with electric field gradients (10 atoms, 3,146 k-points): 10 s on 16 vCPUs (AMD EPYC).", "r²SCAN single point with electric field gradients (10 atoms, 1,440 k-points): 17 s on 4 vCPUs (AMD EPYC).", "r²SCAN single point (10 atoms, 640 k-points): 17 s on 4 vCPUs (AMD EPYC).", "Together these used 4.9 vCPU-minutes."]}}